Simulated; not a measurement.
{"formula": "CaBi2", "space_group": "Cmcm", "property": "relaxed structure and ground state", "method": {"name": "r²SCAN", "program": "dft", "spin_orbit_shift_from": {"band gap": "r²SCAN+SOC", "formation energy": "r²SCAN+SOC"}, "in_general": "The crystal is relaxed with density functional theory in a plane-wave PAW code, using r²SCAN, a meta-GGA functional, with spin. DFT starts from a learned potential's guess (PET-MAD or PET-OMat) where that lies near the starting structure, and from the starting structure too where the guess goes far. A few collinear magnetic orders are tried wherever a moment survives, and the relaxation keeps the starting symmetry unless such an order lowers it. All this is at 0 K, for perfectly ordered crystals, without zero-point energy, spin–orbit coupling, a Hubbard U or long-range dispersion forces."}, "structure": {"cell": {"a": 4.761, "b": 17.327, "c": 4.536}, "sites": [["Ca", "4c", 0, 0.1013, 0.25], ["Bi", "4c", 0, 0.4366, 0.25], ["Bi", "4c", 0, 0.742, 0.25]], "relaxed_in": "r²SCAN", "starting_structure": "a measured one from the Crystallography Open Database", "before_relaxation": {"space_group": "Cmcm", "cell": {"a": 4.697, "b": 17.069, "c": 4.613}, "sites": [["Ca", "4c", 0, 0.0974, 0.25], ["Bi", "4c", 0, 0.4342, 0.25], ["Bi", "4c", 0, 0.7449, 0.25]]}}, "values": {"volume_Å3_per_atom": 31.18, "density_g_per_cm3": 8.13, "formation_energy_eV_per_atom": -0.619, "cohesive_energy_eV_per_atom": 2.84, "band_gap_eV": 0.0, "formation_energy_with_spin_orbit_eV_per_atom": -0.609, "band_gap_with_spin_orbit_eV": 0.0, "magnetic_order": "none"}, "measured": ["Measured at an unlisted temperature: a = 4.697 Å, b = 17.069 Å and c = 4.613 Å (Winiarski et al., Physical Chemistry Chemical Physics, 2016; COD 7226121). The relaxed volume is 1.2% larger. In the measured cell, the relaxed fractional coordinates put every atom within 0.07 Å of its measured place."], "notes_on_the_results": {"notes": ["Relaxed CaBi₂: space group Cmcm, 6 atoms in the primitive cell, 31.18 Å³ per atom, 8.13 g/cm³", "Neighbours: Ca has 10 Bi at 3.35 to 3.72 Å. Bi1 has 2 Bi at 3.16 Å and 6 Ca (4 at 3.35 and 2 at 3.72 Å). Bi2 has 4 Bi at 3.30 Å and 4 Ca (2 at 3.41 and 2 at 3.54 Å).", "Formation energy: −0.619 eV per atom, from fcc Ca (space group Fm-3m) and rhombohedral Bi (space group R-3m).", "Magnetism: no moments survive from a start with parallel spins.", "Band gap (r²SCAN): none, so it is a metal. Its electrons could fill whole bands, but these overlap the next by at least 1.23 eV. The density of states at the Fermi level, averaged over about 0.1 eV, is 0.29 per eV per atom.", "In r²SCAN it is a metal with spin–orbit coupling and without it. The coupling raises the density of states at the Fermi level by 0.03 per eV per atom, to 0.32.", "In r²SCAN the coupling raises the formation energy by 0.010 eV per atom, to −0.609."]}, "run_times": {"this_calculation": ["r²SCAN single point, 4 runs (6 atoms): from 6 s (48 k-points, spin-polarised) to 15 s (448 k-points) on 4 vCPUs (AMD EPYC), summing to 39 s.", "r²SCAN relaxation (6 atoms, 224 k-points, 6 steps): 15 s on 4 vCPUs (AMD EPYC).", "r²SCAN relaxation (6 atoms, 448 k-points, 4 steps): 22 s on 16 vCPUs (Intel Xeon).", "r²SCAN single point with band energies (6 atoms, 280 k-points, bands at 220 k-points): 11 s on 16 vCPUs (AMD EPYC).", "r²SCAN single point with density of states (6 atoms, 100 k-points, 800-point k-mesh for the density of states): 13 s on 4 vCPUs (AMD EPYC).", "r²SCAN+SOC single point with density of states (6 atoms, 100 k-points, 800-point k-mesh for the density of states): 13 s on 16 vCPUs (AMD EPYC).", "Together these used 17 vCPU-minutes."]}}